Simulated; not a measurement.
{"formula": "La3Rh", "space_group": "Pnma", "property": "magnetic moments under pressure", "method": {"name": "r²SCAN, from cells of slightly less and more volume with the shape and atoms relaxed, at 0 K", "program": "dft", "known_error": "In our tests of r²SCAN on three strongly magnetic metals, the net moment's fall with pressure was within 12% of the measured one in two of them, but three times too small in YFe₂, and in 29 crystals whose d ln m/d ln V was 1 or more, another meta-GGA found no magnetic order in half, and typically differed by a factor of two in the rest."}, "caution": "The crystal's structure or ground state is in some doubt; see the notes after the results.", "structure": {"cell": {"a": 7.35, "b": 10.294, "c": 6.702}, "sites": [["La", "4c", 0.0493, 0.25, 0.1445], ["La", "8d", 0.1598, 0.0686, 0.6716], ["Rh", "4c", 0.3718, 0.25, 0.9301]], "relaxed_in": "r²SCAN", "starting_structure": "a calculated one from the Alexandria database"}, "values": {"log_moment_slope_with_log_volume": 2.96, "hydrostatic_bulk_modulus_GPa": 34.5}, "ground_state": {"method": "r²SCAN", "program": "dft", "energy_above_hull_meV_per_atom": 2, "magnetic_order": "ferromagnetic"}, "notes_on_the_results": {"notes": ["With 2% less and more volume (steps of 0.02 in ln V), and the shape and atoms relaxed, in the same magnetic order, the pressure changes by +0.71 and −0.67 GPa, which is a bulk modulus of 34.5 GPa. Each 1% of volume changes a by 0.21%, b by 0.42% and c by 0.37%.", "The integral of the spin density's size, which is 0.27 μB per atom, changes by −6.48% when squeezed and by +5.36% when stretched, so d ln m/d ln V is 2.96. The net moment changes by −0.011 and 0.000 μB per formula unit.", "The remaining notes are on the crystal's structure and ground state.", "DFT often gives a metal weak moments that the real one lacks, so this one's may not be real."]}, "run_times": {"this_property": ["r²SCAN relaxation in a fixed cell, 6 runs (16 atoms, 180 k-points, spin-polarised): from 4.3 min (3 steps) to 6.6 min (5 steps) on 16 vCPUs (Intel Xeon), summing to 31 min."]}}